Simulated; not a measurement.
{"formula": "HfZrO4", "space_group": "Cmmm", "property": "surface energy and band edges", "of": {"face": "(1 0 0)", "termination": "O, with HfZrO2 at 1.34 Å beneath it as cut"}, "method": {"name": "r²SCAN on a slab, with HSE06 for the band edges that are marked so", "program": "dft", "known_error": "In our tests on ten faces, ionisation energies were on average 0.4 eV off in HSE06 and 0.8 in r²SCAN, and up to 1.1 and 1.7 too low (MgO), and seven faces' affinities 0.3 and 0.4 eV off on average, and up to 0.9 and 1.2; the surface energy is untested."}, "notes": ["The band edges are the crystal's own, and leave out the face's states in the gap.", "The cut breaks 9.0 Hf–O (2.09 Å) bonds per nm², for the two new faces together.", "The slab is bare and stoichiometric. A learned potential (PET-OMat) chose its cut and starting positions, from which r²SCAN relaxed it, with its middle held. A reconstruction may have been missed.", "The values leave out spin–orbit coupling.", "The remaining notes are on the crystal's structure and ground state.", "The gap in r²SCAN is typically 20 to 30% too narrow, by our tests."], "caution": "Some of these results are doubtful; see the notes after them.", "values": {"surface_energy_J_per_m2": 1.17, "ionisation_energy_eV": 7.72, "electron_affinity_eV": 3.52, "ionisation_energy_hse06_eV": 8.48, "electron_affinity_hse06_eV": 3.18, "gap_at_face_eV": 3.79, "filled_surface_states_above_valence_top_eV": 0.17, "empty_surface_states_below_conduction_bottom_eV": 0.24, "tensile_surface_stress_averaged_over_directions_N_per_m": 1.2, "outer_atoms_move_out_from_slab_middle_A": {"O": 0.03}}, "structure": {"cell": {"a": 6.856, "b": 6.871, "c": 3.239}, "sites": [["Hf", "2a", 0, 0, 0], ["Zr", "2c", 0.5, 0, 0.5], ["O", "4g", 0.3043, 0, 0], ["O", "4j", 0, 0.1935, 0.5]], "relaxed_in": "r²SCAN", "starting_structure": "a calculated one from the Materials Project", "slab": {"atoms": 42, "thickness_A": 24.0, "surface_cell": {"a": 3.24, "b": 6.87, "gamma": 90.0}}}, "ground_state": {"method": "r²SCAN", "program": "dft", "energy_above_hull_meV_per_atom": 52, "magnetic_order": "none"}, "notes_on_the_results": {"notes": ["The surface stress isn't converged with thickness: a thinner slab gives 1.0 N/m.", "The remaining notes are on the crystal's structure and ground state.", "Another structure of this formula, one from the Materials Project in space group I4_1md, lies 15 meV per atom below the crystal."]}, "run_times": {"this_property": ["The learned potential PET-OMat, first guess at the structure, which DFT may not use (6 atoms): 9 s on 4 vCPUs (AMD EPYC).", "The learned potential PET-OMat, screening and relaxations of candidate slabs, 3 runs (at most 128 atoms): from 37 s (1 face) to 3.5 min (13 faces) on 16 vCPUs (Intel Xeon), summing to 5.0 min.", "r²SCAN relaxation in a fixed cell, 6 runs (cell with vacuum): from 18 s (18 atoms, 20 k-points, 4 steps) to 81 s (42 atoms, 15 k-points, 5 steps) on 16 vCPUs (AMD EPYC), summing to 4.6 min.", "r²SCAN single point, 11 runs: from 3 s (6 atoms, 147 k-points) to 52 s (42 atoms, 21 k-points, cell with vacuum) on 4 vCPUs (AMD EPYC), summing to 3.5 min.", "r²SCAN single point, 2 runs (30 atoms, 35 k-points, cell with vacuum): 31 to 32 s each on 16 vCPUs (AMD EPYC).", "r²SCAN single point with band energies, 3 runs (cell with vacuum): from 64 s (42 atoms, 21 k-points, bands at 28 k-points) to 1.7 min (30 atoms, 35 k-points, bands at 37 k-points) on 16 vCPUs (AMD EPYC), summing to 4.0 min.", "r²SCAN single point with band energies, 2 runs (6 atoms, bands at 1 k-point): 2 s (64 k-points) and 2 s (105 k-points) on 4 vCPUs (AMD EPYC).", "HSE06 single point, 4 runs: from 6 s (6 atoms, 64 k-points) to 4.6 min (30 atoms, 8 k-points, cell with vacuum) on 16 vCPUs (AMD EPYC), summing to 10 min.", "Together these used 6.9 vCPU-hours.", "These runs were for 3 cuts of its faces together."]}}